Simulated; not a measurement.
{"formula": "PbCdNiO4", "space_group": "Imma", "property": "altermagnetism and spin splitting", "method": {"name": "r²SCAN+U (U = 2.4 eV on Ni)", "program": "dft", "known_error": "Its classing of a given order agreed with a second analysis for all 137 antiferromagnets in our tests, so it is as sure as the calculated order and structure."}, "notes": ["The values leave out spin–orbit coupling.", "The remaining notes are on the crystal's structure and ground state.", "In our tests on oxides of divalent Mn or Ni, the gap in r²SCAN with a U was mostly too narrow, by up to 1.8 eV.", "r²SCAN+U can choose the wrong magnetic order, or give one to a crystal that really has none."], "caution": "The crystal's structure or ground state is in some doubt; see the notes after the results.", "values": {"is_altermagnet": false, "largest_spin_moment_within_a_sphere_μB": 1.7, "best_other_order_less_best_altermagnet_meV_per_magnetic_atom": -7.6}, "structure": {"cell": {"a": 6.298, "b": 6.618, "c": 8.924}, "sites": [["Pb", "4a", 0, 0, 0], ["Cd", "4e", 0, 0.25, 0.6396], ["Ni", "4c", 0.25, 0.25, 0.25], ["O", "8h", 0, 0.0369, 0.2382], ["O", "8i", 0.2316, 0.25, 0.015]], "relaxed_in": "r²SCAN+U (U = 2.4 eV on Ni)", "starting_structure": "a calculated one from the Alexandria database"}, "ground_state": {"method": "r²SCAN+U", "program": "dft", "energy_above_hull_meV_per_atom": 3, "magnetic_order": "antiferromagnetic"}, "notes_on_the_results": {"notes": ["In the calculated order, spins are parallel out to 3.15 Å, and opposed in all of the Ni–Ni pairs at 5.56 Å and in none at 6.30 Å. The real crystal's pattern can be another.", "It isn't an altermagnet, since a translation takes one spin's atoms to the other's, which makes the two spins' bands the same at every k-point. Of the orders that were searched, the best altermagnet lies 7.6 meV per Ni higher. That compares the best order of each sort on the structure and k-points of the search's rougher runs, and so leaves out what each gains by relaxing.", "The remaining notes are on the crystal's structure and ground state.", "The ground state's band edges weren't searched for again with spin–orbit coupling, so its gap with that may be too wide."]}}